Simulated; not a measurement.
{"property": "how strain changes a point defect's energies", "host": "fcc Ir", "formula": "Ir", "defect": "S on a site of Ir", "symbol": "S_Ir", "method": "Plane-wave PAW DFT, in a supercell of 108 sites with 6×6×6 k-points, Methfessel–Paxton smearing of 0.2 eV and the defect's own symmetry, at 0 K and without vibrations, dispersion or spin–orbit coupling. It started on that site and was rattled and relaxed, and no other site was searched. PBEsol relaxed the atoms to 0.005 eV/Å without strain, and to 0.01 at each strain of the series. r²SCAN and RPBE each moved the atoms again, without strain. Each method has its own lattice and elastic constants, and its cutoff's middle is 390 eV in PBEsol, 570 eV in r²SCAN and 390 eV in RPBE. Each relaxed cell was searched for lower electronic states of that symmetry. A strained one starts from the unstrained structure and magnetic order, so another form may come lower under strain. Dipoles come from the stress less the perfect supercell's, averaged over the defect's own symmetry.", "known_error": "On about 4×4×4 k-points the main method (PBEsol, or RPBE in Fe, Co and Ni) missed 63 measured volumes of solutes and vacancies in elemental metals by just over 25% of their mean size on average, with every clear sign right, which narrowly fails a mark that was set beforehand. It was worst in iron and for both vacancies that were checked, whose contractions came out about twice the measured ones. No compound was checked. The series' departures from straight lines depend on the k-mesh, and are unsure.", "definitions": "Strain and stress are positive in tension. The conventional cell's a lies along x and its b in the plane of x and y, and tensors are listed as xx, yy, zz, yz, xz and xy. The elastic dipole is minus the formation energy's slope in the strain, with the atoms' chemical potentials fixed. The relaxation volume is that energy's slope in the pressure, where 1 Å³ is 6.24 meV/GPa. It's the crystal's change of volume at a fixed number of sites. An atom's listed neighbours are only its nearest, and may leave out bonds that are over about a tenth longer. Under biaxial strain the crystal is a film on the named plane with a free face, and under uniaxial stress a bar along the named direction with free sides, both by linear elasticity. Slopes are for the printed orientation under each equivalent plane or direction. The series takes at each sign the one that lowers the energy most, as if the defect could turn.", "notes": [], "host_crystal": {"space_group": "Fm-3m", "a_b_c_Å": {"PBEsol": [3.83, 3.83, 3.83], "r²SCAN": [3.845, 3.845, 3.845], "RPBE": [3.886, 3.886, 3.886]}, "volume_per_atom_Å3": {"PBEsol": 14.05, "r²SCAN": 14.21, "RPBE": 14.67}, "bulk_modulus_GPa": {"PBEsol": 387, "r²SCAN": 378, "RPBE": 332}, "elastic_constants_in_PBEsol_GPa": {"C11": 649, "C12": 257, "C44": 286}}, "structure_in_PBEsol": {"point_group_within_0.04_Å": "4mm", "in_words": "One S has 4 Ir at 2.37 Å, and lies 0.55 Å from a site of Ir, which in the perfect crystal has 12 neighbours at a mean 2.71 Å.", "nearest_atoms_Å": ["S 0.00 0.00 0.00", "Ir 1.37 1.94 0.00", "Ir 1.37 0.00 1.94", "Ir 1.37 0.00 -1.94", "Ir 1.37 -1.94 0.00"]}, "Bader_charges_and_volumes_in_PBEsol": "S -0.12 e and 12.1 Å³", "elastic_dipole_eV": {"PBEsol": [5.4, 3.5, 3.5, 0.0, 0.0, 0.0], "r²SCAN": [7.3, 5.0, 5.0, 0.0, 0.0, 0.0], "RPBE": [6.2, 4.5, 4.5, 0.0, 0.0, 0.0]}, "relaxation_volume_Å3": {"PBEsol": 1.7, "r²SCAN": 2.5, "RPBE": 2.4}, "slopes_of_the_formation_energy": {"meV_per_%_of_biaxial_strain": {"(1 1 1), (1 -1 -1), (1 1 -1), (1 -1 1)": {"PBEsol": -62, "r²SCAN": -86, "RPBE": -76}}, "meV_per_%_of_strain_under_uniaxial_stress": {"[1 0 0]": {"PBEsol": -34, "r²SCAN": -45, "RPBE": -37}, "[0 1 0], [0 0 1]": {"PBEsol": -10, "r²SCAN": -16, "RPBE": -15}}}, "agreement_of_the_methods": "Each of the defect's volumes and slopes has 3 methods. Of the 4 that aren't close to zero, they agree on every sign, and their range is a median 29% of the largest size.", "series_in_PBEsol": {"hydrostatic_pressure": {"volume_change_%": [-1.5, 0.0, 1.5], "pressure_GPa": [6.04, 0.0, -5.57], "defect": {"change_in_formation_energy_meV": [55, 0, -69], "mean_distance_from_S_to_its_4_nearest_Ir_Å": [2.37, 2.368, 2.368]}}, "biaxial_strain_on_(1 1 1)_unless_another_is_named": {"strain_%": [-2.0, -1.0, 0.0, 1.0, 2.0], "stress_GPa": [-19.63, -9.21, 0.0, 8.11, 15.22], "volume_change_per_unit_strain": 1.49, "defect": {"change_in_formation_energy_meV": [41, 42, 0, -82, -205], "mean_distance_from_S_to_its_4_nearest_Ir_Å": [2.378, 2.371, 2.368, 2.369, 2.373]}}, "uniaxial_stress_along_[1 0 0]_unless_another_is_named": {"strain_%": [-1.0, 0.0, 1.0], "stress_GPa": [-5.1, 0.0, 4.96], "volume_change_per_unit_strain": 0.43, "defect": {"direction": ["[0 1 0]", null, "[1 0 0]"], "change_in_formation_energy_meV": [2, 0, -42], "mean_distance_from_S_to_its_4_nearest_Ir_Å": [2.37, 2.368, 2.369]}}}, "run_times": ["PBEsol relaxation, in the DFT code (108 atoms): 55 s on 32 vCPUs (Intel Xeon).", "PBEsol relaxation and search for lower states of the perfect supercell, in the DFT code (108 atoms): 84 s on 32 vCPUs (AMD EPYC).", "PBEsol relaxation and search for lower states, in the DFT code (108 atoms): 418 s on 32 vCPUs (AMD EPYC).", "PBEsol relaxations and searches for lower states under strain of the perfect supercell, in the DFT code, 4 runs (108 atoms): 140 to 717 s each on 32 vCPUs (AMD EPYC, Intel Xeon).", "PBEsol relaxations and searches for lower states under strain, in the DFT code, 3 runs (108 atoms): 1,030 to 5,557 s each on 32 vCPUs (AMD EPYC, Intel Xeon).", "PBEsol relaxations and searches for lower states under strain, in the DFT code, in which at least one calculation stopped for want of memory (108 atoms): 536 s on 32 vCPUs (AMD EPYC).", "r²SCAN relaxation and search for lower states of the perfect supercell, in the DFT code (108 atoms): 157 s on 32 vCPUs (AMD EPYC).", "r²SCAN relaxation and search for lower states, in the DFT code (108 atoms): 1,469 s on 32 vCPUs (Intel Xeon).", "RPBE relaxation and search for lower states of the perfect supercell, in the DFT code (108 atoms): 80 s on 32 vCPUs (AMD EPYC).", "RPBE relaxation and search for lower states, in the DFT code (108 atoms): 1,036 s on 32 vCPUs (AMD EPYC 9755)."]}